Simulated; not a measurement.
{"formula": "NbW5", "space_group": "Cmmm", "property": "relaxed structure and formation energy", "method": {"name": "r²SCAN", "program": "dft", "known_error": "On alloys and other crystals with few anions or none in our tests, it missed measured formation enthalpies by 0.05 eV per atom and volumes by 1.5% on average. Its competing phases and elements may have used any of our builds. Put on one zero, their energies agreed within 0.13 meV per atom in nine of ten, but about one magnetic run in fifty ended in another state."}, "notes": ["A learned potential took the relaxation's first steps, and DFT finished it. No distortion of lower symmetry was looked for, except any that an order of spins or orbitals brings, so the crystal may be unstable against one.", "The values with spin–orbit coupling rest on a further run, with no atom moved. All the others leave it out.", "The hull is built from a list of measured and predicted phases of these elements, in the same method. Most of those were relaxed by a learned potential and then loosely by DFT, which in a few left the potential's cell as it was.", "In our tests the cohesive energies of 22 transition metals missed by 0.4 eV per atom on average, and a compound carries its elements' errors in proportion.", "The states at the Fermi level are averaged over about 0.1 eV.", "A label such as W1 counts that element's sites, in the structure's order.", "The formation energy is relative to bcc Nb and bcc W."], "structure": {"cell": {"a": 4.51, "b": 13.528, "c": 3.183}, "sites": [["Nb", "2a", 0, 0, 0], ["W", "2c", 0.5, 0, 0.5], ["W", "4i", 0, 0.3327, 0], ["W", "4j", 0, 0.1688, 0.5]], "relaxed_in": "r²SCAN", "before_relaxation": {"source": "a calculated one from the Open Quantum Materials Database", "space_group": "Cmmm", "cell": {"a": 4.534, "b": 13.588, "c": 3.197}, "sites": [["Nb", "2a", 0, 0, 0], ["W", "2c", 0.5, 0, 0.5], ["W", "4i", 0, 0.3329, 0], ["W", "4j", 0, 0.1687, 0.5]]}}, "values": {"formation_energy_eV_per_atom": -0.041, "energy_above_hull_meV_per_atom": 9, "cohesive_energy_eV_per_atom": 7.75, "band_gap_eV": 0.0, "states_at_fermi_level_per_eV_per_atom": 0.35, "unenhanced_sommerfeld_coefficient_mJ_per_K2_per_mol_of_atoms": 0.82, "density_g_per_cm3": 17.31, "volume_Å3_per_atom": 16.18, "magnetic_order": "none", "formation_energy_with_spin_orbit_eV_per_atom": -0.035, "band_gap_with_spin_orbit_eV": 0.0, "states_at_fermi_level_with_spin_orbit_per_eV_per_atom": 0.34, "dimensions_of_bonding": 3, "is_polar": false, "nearest_neighbours_Å": {"W–W": 2.73, "Nb–W": 2.76}, "neighbours": {"Nb": "12 W (4 at 2.76, 4 at 2.78 and 4 at 3.19 Å) and 2 Nb at 3.18 Å", "W1": "4 Nb at 2.76 Å and 10 W (4 at 2.77, 2 at 3.18 and 4 at 3.21 Å)", "W2": "12 W (8 at 2.73 to 2.77 and 4 at 3.18 Å) and 2 Nb at 3.19 Å", "W3": "12 W (6 at 2.73 to 2.76 and 6 at 3.15 to 3.21 Å) and 2 Nb at 2.78 Å"}, "lowest_mixture_of_other_formulas": [{"formula": "Nb3W17", "space_group": "R3m", "share_of_atoms": 0.833, "formation_energy_eV_per_atom": -0.042, "structure_is_from": "our own calculations"}, {"formula": "NbW3", "space_group": "Fm-3m", "share_of_atoms": 0.167, "formation_energy_eV_per_atom": -0.062, "structure_is_by_analogy": true}], "energy_above_that_mixture_meV_per_atom": 4}, "notes_on_the_results": {"notes": ["The crystal lies 9 meV per atom above another structure of this formula, one from Alexandria in space group Cmmm too but with its atoms arranged differently. That structure has a formation energy of −0.050 eV per atom and 16.2 Å³ per atom, and is listed with 6 atoms in its primitive cell. On its own mesh of k-points, that structure's gap is zero in r²SCAN.", "No lower state came from starting with parallel spins."]}, "run_times": {"relaxation_and_ground_state": ["The learned potential PET-MAD, first guess at the structure, which DFT may not use (6 atoms): 9 s on 4 vCPUs (AMD EPYC).", "r²SCAN single point, 5 runs (6 atoms): from 4 s (320 k-points, light settings) to 12 s (936 k-points) on 4 vCPUs (AMD EPYC), summing to 43 s.", "r²SCAN relaxation (6 atoms, 384 k-points, 6 steps): 16 s on 4 vCPUs (AMD EPYC).", "r²SCAN single point with band energies (6 atoms, 432 k-points, bands at 359 k-points): 7 s on 16 vCPUs (AMD EPYC).", "r²SCAN single point with density of states (6 atoms, 243 k-points, 1,944-point k-mesh for the density of states): 10 s on 4 vCPUs (AMD EPYC).", "r²SCAN+SOC single point with density of states (6 atoms, 243 k-points, 1,944-point k-mesh for the density of states): 18 s on 16 vCPUs (AMD EPYC).", "Together these used 12 vCPU-minutes."]}}